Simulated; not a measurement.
{"material": "amorphous SiO₂/largely crystalline HfO₂ with an oxide layer of 50% Ag and 50% Ge", "family": "dipole layers between amorphous silica and largely crystalline hafnia", "design": {"dopant": "Ag", "codopant": "Ge", "share": 50}, "added_cations_1e14_per_cm2": {"Ag": 3.63, "Ge": 3.63}, "method": "Learned potentials made this structure. NEP89 quenched the two films, and PET-MAD relaxed them, and then, with every mass set to 25 u, melted the middle of the stack at 5000 K, held it at 3200 K for 4.5 ps, cooled it to 1400 K in 9 ps and then to 100 K, and relaxed it. r²SCAN at 500 eV (PAW, Γ point, dipole correction) then relaxed it for up to 12 steps, towards 0.12 eV/Å. Atoms tagged 0 stayed where the potentials put them, and those tagged 2 moved as one body. The undoped stacks' and crystalline oxides' values were calculated beforehand in the DFT code, with the same PAW files. A threshold shift is the vacuum step of a blank, which is the same stack with a layer of HfO₂, less this stack's.", "check_against_measurements": "This method missed its check: for six elements, differences between mean shifts were 0.32 V off, where 0.25 was allowed and predicting no change gives 0.44. That supports a large change's direction, and not its size. The other quantities are unchecked. No measured shift was compared for Ag. No measured shift was compared for Ge.", "limits": "There is no silicon channel, gate metal or fixed charge, and the layer was put at the interface by hand. The potentials have no explicit long-range electrostatics. PET-MAD's energies favour large dipoles more than r²SCAN's do, so it probably exaggerates differences between layers. The slab's free faces can set its gap. The melt's height is fixed by an assumed volume for each oxide, which the added thickness mostly repeats.", "note": "This is one small glass. Its step scatters from glass to glass by 0.6 to 1.2 V, depending on the layer, so only the mean of many is a prediction. A state's shares are as the DFT code divides it among the atoms, and another division would give other shares.", "zero_of_the_shifts": "The blank only adds HfO₂ to HfO₂, which should shift nothing, yet its vacuum step lies 0.26 ± 0.05 V from that of the stack with no layer, for an unknown cause. So the zero of these shifts is unsure by about that much, and those from the blank were mostly more negative than the measured ones.", "threshold_shift_of_all_cells_V": {"mean": -0.768, "standard_error": 0.079, "cells": 123, "mean_from_the_stack_with_no_layer": -0.512}, "left_out_of_the_mean_because": "the gap was under 0.2 eV", "r2SCAN": {"vacuum_step_hafnia_less_silica_eV": -2.307, "slab_gap_eV": 0.064, "highest_filled_state_shares": {"Si": 0.05, "O": 0.94, "Hf": 0.0, "Ag": 0.01, "Ge": 0.0}, "lowest_empty_state_shares": {"Si": 0.02, "O": 0.46, "Hf": 0.03, "Ag": 0.41, "Ge": 0.08}, "threshold_shift_V": 0.441, "largest_force_left_eV_per_angstrom": 0.063, "dopants": {"Ag": {"effective_coordination_number": 2.95, "oxygen_bond_angstrom": 2.283, "share_of_its_oxygens_on_Si": 0.58, "share_of_its_oxygens_on_Hf": 0.5}, "Ge": {"effective_coordination_number": 4.09, "oxygen_bond_angstrom": 1.766, "share_of_its_oxygens_on_Si": 0.43, "share_of_its_oxygens_on_Hf": 0.43}}, "Si_O_Si_bridges": 43, "oxygens_on_one_Si": 10, "O_O_bonds": 0}, "structure_from_the_learned_potentials": {"cell_angstrom": [10.5, 10.5, 29.0], "elements": "Si O O O O Si O Si O O O O O O O O Si O O O O Si Si O Si Si Si Si O O O O O O O O O Si O O O Si Si O O O Si O Si Si Si Si O O Si O O O O O O O Si Si O O Si Si O Si O O O O O O O Hf O O O O O O Hf Hf Hf Hf Hf Hf Hf O O Hf Hf Hf Hf Hf Hf Hf Hf Hf Hf O O O O O Hf O O O Hf O O Hf O O O O O O O O O O O O O Hf O O Hf O O O O O Hf O O O O O Ag O Ag Ge Ge O Ag O O O O O O O Ge Ag O Ge", "tags": "000001100110010111111111100010001000000110111110011101001001010011111110221112121112121112222121111112212212211121221112221222122211222211122112111111111111111111", "positions_angstrom": [[9.438, 1.567, 7.433], [3.667, 6.087, 7.592], [10.252, 8.343, 5.812], [7.912, 2.169, 7.586], [0.241, 3.894, 8.714], [0.006, 8.5, 12.291], [8.172, 4.634, 12.885], [0.986, 3.529, 7.34], [6.335, 0.138, 7.347], [6.267, 6.231, 12.04], [5.619, 0.484, 11.062], [3.45, 8.221, 9.116], [4.907, 9.695, 5.455], [1.347, 3.426, 13.463], [9.073, 8.654, 8.312], [3.462, 4.394, 14.799], [8.513, 8.046, 14.527], [7.033, 2.521, 11.693], [7.544, 6.728, 14.342], [3.239, 10.313, 11.977], [3.287, 10.251, 15.204], [6.142, 7.287, 10.825], [8.3, 3.465, 11.752], [10.196, 8.002, 10.779], [9.957, 4.792, 9.768], [6.342, 1.71, 7.702], [2.511, 9.424, 8.525], [1.383, 8.343, 6.016], [0.676, 9.972, 12.153], [2.467, 2.821, 7.463], [5.47, 8.047, 7.396], [5.261, 2.635, 6.886], [0.486, 4.498, 11.105], [9.355, 0.16, 6.652], [1.267, 4.969, 6.666], [10.402, 2.577, 6.577], [9.43, 6.233, 9.052], [3.481, 10.419, 5.867], [10.253, 1.352, 8.827], [1.91, 10.26, 9.755], [5.407, 6.556, 9.578], [2.72, 5.62, 6.346], [4.874, 3.607, 14.89], [8.576, 4.137, 10.315], [5.987, 2.101, 9.217], [5.19, 8.467, 11.368], [1.906, 3.948, 14.919], [7.583, 8.795, 6.067], [6.082, 9.27, 6.532], [5.702, 2.092, 10.805], [4.824, 9.929, 11.931], [9.065, 7.714, 9.617], [2.229, 6.995, 5.582], [1.494, 1.855, 11.382], [9.071, 9.065, 6.723], [2.196, 9.582, 5.297], [9.094, 8.524, 13.09], [1.453, 8.596, 7.622], [3.56, 4.339, 5.679], [7.613, 7.779, 10.349], [3.37, 10.364, 7.508], [0.992, 7.551, 13.238], [4.518, 7.212, 8.404], [3.714, 2.834, 6.366], [9.63, 2.615, 12.296], [9.771, 7.527, 15.484], [0.701, 3.135, 12.014], [6.933, 5.582, 13.331], [5.929, 4.643, 14.17], [1.83, 0.254, 11.288], [4.454, 2.961, 11.213], [3.457, 1.497, 5.436], [0.261, 9.897, 21.676], [3.765, 2.123, 21.885], [8.996, 6.094, 19.825], [0.168, 3.624, 18.078], [5.464, 0.849, 19.802], [7.264, 0.65, 23.265], [5.579, 3.536, 19.936], [7.26, 9.896, 21.678], [2.023, 0.893, 19.811], [7.536, 3.72, 17.997], [0.352, 1.128, 17.99], [5.512, 7.057, 23.696], [7.309, 4.933, 19.583], [3.763, 0.649, 23.264], [9.08, 2.286, 18.292], [7.217, 10.294, 19.625], [1.883, 7.533, 18.436], [2.012, 8.488, 22.161], [9.013, 3.241, 22.181], [9.011, 4.615, 23.65], [2.014, 1.8, 23.7], [9.091, 7.582, 18.401], [5.513, 8.487, 22.161], [0.307, 10.265, 19.567], [1.997, 2.453, 18.25], [5.399, 2.433, 18.191], [5.544, 7.494, 18.217], [3.744, 5.042, 19.609], [3.716, 10.346, 19.544], [7.262, 5.907, 23.275], [3.762, 5.908, 23.275], [5.531, 8.804, 19.773], [9.012, 7.056, 23.696], [5.511, 9.862, 23.628], [7.54, 9.206, 17.829], [2.01, 4.615, 23.65], [5.513, 3.239, 22.182], [5.576, 6.045, 19.708], [7.327, 6.558, 17.922], [2.011, 8.804, 20.031], [0.262, 5.906, 23.274], [2.063, 7.797, 16.011], [3.76, 4.647, 21.696], [0.263, 0.65, 23.264], [9.025, 0.826, 19.748], [3.732, 1.263, 17.982], [0.226, 8.888, 18.098], [0.261, 4.648, 21.694], [5.512, 4.615, 23.649], [7.263, 4.649, 21.695], [1.036, 5.323, 15.196], [0.263, 2.126, 21.885], [9.015, 9.86, 23.629], [2.011, 7.056, 23.694], [3.3, 9.136, 17.884], [3.762, 7.371, 21.879], [0.261, 7.37, 21.877], [9.013, 8.486, 22.161], [3.716, 6.586, 18.149], [9.011, 3.506, 20.058], [2.014, 3.239, 22.181], [9.013, 1.799, 23.703], [7.262, 7.37, 21.878], [7.264, 2.125, 21.886], [1.952, 6.081, 19.864], [5.83, 0.435, 16.117], [0.226, 4.92, 19.596], [5.515, 1.8, 23.703], [2.013, 9.862, 23.629], [0.222, 6.383, 18.032], [8.93, 8.77, 20.022], [3.758, 9.896, 21.676], [9.313, 1.77, 14.298], [5.498, 3.275, 16.321], [3.19, 3.015, 9.559], [0.877, 7.015, 14.919], [4.835, 0.54, 14.698], [8.824, 1.162, 16.239], [1.044, 0.603, 15.785], [4.66, 2.16, 14.123], [7.821, 9.299, 15.201], [5.374, 9.958, 13.468], [7.183, 1.198, 18.059], [1.946, 3.555, 20.018], [5.093, 8.02, 16.234], [3.664, 3.757, 18.134], [3.57, 8.799, 16.163], [7.555, 4.9, 16.127], [1.774, 2.823, 16.064], [7.508, 10.488, 16.506]]}, "structure_after_r2SCAN": {"cell_angstrom": [10.5, 10.5, 29.0], "elements": "Si O O O O Si O Si O O O O O O O O Si O O O O Si Si O Si Si Si Si O O O O O O O O O Si O O O Si Si O O O Si O Si Si Si Si O O Si O O O O O O O Si Si O O Si Si O Si O O O O O O O Hf O O O O O O Hf Hf Hf Hf Hf Hf Hf O O Hf Hf Hf Hf Hf Hf Hf Hf Hf Hf O O O O O Hf O O O Hf O O Hf O O O O O O O O O O O O O Hf O O Hf O O O O O Hf O O O O O Ag O Ag Ge Ge O Ag O O O O O O O Ge Ag O Ge", "tags": "000001100110010111111111100010001000000110111110011101001001010011111110221112121112121112222121111112212212211121221112221222122211222211122112111111111111111111", "positions_angstrom": [[9.438, 1.567, 7.433], [3.667, 6.087, 7.592], [10.252, 8.343, 5.812], [7.912, 2.169, 7.586], [0.241, 3.894, 8.714], [-0.142, 8.599, 12.253], [8.076, 4.613, 12.85], [0.986, 3.529, 7.34], [6.335, 0.138, 7.347], [6.192, 6.192, 11.948], [5.484, 0.502, 11.04], [3.45, 8.221, 9.116], [4.907, 9.695, 5.455], [1.174, 3.464, 13.432], [9.073, 8.654, 8.312], [3.261, 4.51, 14.681], [8.301, 8.146, 14.44], [6.975, 2.491, 11.68], [7.387, 6.785, 14.223], [3.121, 10.283, 11.956], [2.994, 10.393, 15.083], [6.107, 7.297, 10.787], [8.223, 3.462, 11.684], [10.121, 8.021, 10.775], [9.912, 4.782, 9.731], [6.342, 1.71, 7.702], [2.511, 9.424, 8.525], [1.383, 8.343, 6.016], [0.542, 10.057, 12.105], [2.467, 2.821, 7.463], [5.47, 8.047, 7.396], [5.261, 2.635, 6.886], [0.398, 4.519, 11.092], [9.355, 0.16, 6.652], [1.267, 4.969, 6.666], [10.402, 2.577, 6.577], [9.43, 6.233, 9.052], [3.481, 10.419, 5.867], [10.253, 1.352, 8.827], [1.884, 10.263, 9.732], [5.393, 6.536, 9.558], [2.72, 5.62, 6.346], [4.654, 3.688, 14.759], [8.507, 4.148, 10.261], [5.975, 2.092, 9.213], [5.168, 8.475, 11.363], [1.707, 4.07, 14.844], [7.583, 8.795, 6.067], [6.082, 9.27, 6.532], [5.641, 2.1, 10.78], [4.71, 9.924, 11.894], [9.03, 7.708, 9.594], [2.229, 6.995, 5.582], [1.467, 1.888, 11.379], [9.071, 9.065, 6.723], [2.196, 9.582, 5.297], [8.931, 8.666, 13.041], [1.453, 8.596, 7.622], [3.56, 4.339, 5.679], [7.576, 7.783, 10.323], [3.37, 10.364, 7.508], [0.821, 7.653, 13.213], [4.518, 7.212, 8.404], [3.714, 2.834, 6.366], [9.544, 2.596, 12.207], [9.532, 7.625, 15.418], [0.606, 3.14, 11.96], [6.832, 5.572, 13.249], [5.773, 4.676, 14.074], [1.734, 0.28, 11.243], [4.435, 3.027, 11.189], [3.457, 1.497, 5.436], [-0.099, 10.206, 21.584], [3.406, 2.432, 21.792], [8.651, 6.364, 19.75], [-0.188, 3.875, 17.975], [5.117, 1.129, 19.724], [6.904, 0.96, 23.173], [5.233, 3.819, 19.866], [6.9, 10.206, 21.586], [1.675, 1.169, 19.711], [7.164, 3.957, 17.926], [0.004, 1.38, 17.887], [5.152, 7.366, 23.604], [6.959, 5.201, 19.493], [3.404, 0.958, 23.172], [8.724, 2.528, 18.191], [6.866, 10.568, 19.526], [1.538, 7.792, 18.362], [1.652, 8.797, 22.069], [8.653, 3.55, 22.088], [8.651, 4.924, 23.558], [1.654, 2.11, 23.608], [8.744, 7.831, 18.331], [5.153, 8.796, 22.068], [-0.039, 10.537, 19.466], [1.665, 2.706, 18.151], [5.064, 2.677, 18.124], [5.205, 7.745, 18.156], [3.392, 5.308, 19.516], [3.371, 10.613, 19.44], [6.902, 6.216, 23.183], [3.402, 6.217, 23.182], [5.178, 9.086, 19.691], [8.652, 7.365, 23.604], [5.151, 10.171, 23.536], [7.188, 9.421, 17.76], [1.65, 4.924, 23.557], [5.154, 3.548, 22.089], [5.229, 6.321, 19.643], [6.981, 6.792, 17.862], [1.666, 9.095, 19.937], [-0.098, 6.216, 23.182], [1.758, 7.97, 15.98], [3.401, 4.956, 21.603], [-0.096, 0.96, 23.172], [8.677, 1.101, 19.657], [3.398, 1.505, 17.893], [-0.126, 9.142, 18.018], [-0.098, 4.958, 21.602], [5.152, 4.925, 23.557], [6.903, 4.958, 21.602], [0.835, 5.436, 15.126], [-0.097, 2.435, 21.793], [8.656, 10.169, 23.537], [1.651, 7.366, 23.602], [2.987, 9.375, 17.784], [3.403, 7.68, 21.787], [-0.098, 7.679, 21.785], [8.653, 8.795, 22.069], [3.37, 6.84, 18.094], [8.661, 3.783, 19.961], [1.655, 3.549, 22.088], [8.654, 2.108, 23.61], [6.902, 7.679, 21.786], [6.905, 2.434, 21.794], [1.596, 6.358, 19.793], [5.516, 0.52, 16.024], [-0.121, 5.178, 19.491], [5.156, 2.109, 23.611], [1.654, 10.171, 23.537], [-0.118, 6.635, 17.954], [8.574, 9.05, 19.934], [3.398, 10.205, 21.584], [9.041, 1.748, 14.15], [5.2, 3.371, 16.221], [3.156, 3.046, 9.553], [0.639, 7.123, 14.871], [4.562, 0.63, 14.578], [8.483, 1.312, 16.122], [0.7, 0.783, 15.682], [4.428, 2.248, 13.992], [7.563, 9.355, 15.154], [5.208, 10.0, 13.448], [6.84, 1.43, 17.954], [1.6, 3.841, 19.917], [4.77, 8.163, 16.157], [3.346, 4.013, 18.049], [3.264, 8.969, 16.074], [7.22, 5.158, 16.076], [1.542, 2.987, 16.023], [7.194, 10.622, 16.384]]}, "run_times": ["melt and quench of 2 cells with the learned potential PET-MAD, 64 runs (162 atoms): 2,078 to 6,622 s each on 4 vCPUs (AMD EPYC, Intel Xeon).", "r²SCAN relaxation, 127 runs (162 atoms): 109 to 910 s each on 16 vCPUs (AMD EPYC, Intel Xeon).", "HSE06 single point, 3 runs (162 atoms): 580 to 706 s each on 16 vCPUs (AMD EPYC)."]}